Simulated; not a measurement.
{"material": "amorphous SiO₂/largely crystalline HfO₂ with an oxide layer of 50% Al and 50% Zr", "family": "dipole layers between amorphous silica and largely crystalline hafnia", "design": {"dopant": "Al", "codopant": "Zr", "share": 50}, "added_cations_1e14_per_cm2": {"Al": 3.63, "Zr": 3.63}, "method": "Learned potentials made this structure. NEP89 quenched the two films, and PET-MAD relaxed them, and then, with every mass set to 25 u, melted the middle of the stack at 5000 K, held it at 3200 K for 4.5 ps, cooled it to 1400 K in 9 ps and then to 100 K, and relaxed it. r²SCAN at 500 eV (PAW, Γ point, dipole correction) then relaxed it for up to 12 steps, towards 0.12 eV/Å. Atoms tagged 0 stayed where the potentials put them, and those tagged 2 moved as one body. The undoped stacks' and crystalline oxides' values were calculated beforehand in the DFT code, with the same PAW files. A threshold shift is the vacuum step of a blank, which is the same stack with a layer of HfO₂, less this stack's.", "check_against_measurements": "This method missed its check: for six elements, differences between mean shifts were 0.32 V off, where 0.25 was allowed and predicting no change gives 0.44. That supports a large change's direction, and not its size. The other quantities are unchecked. Measured with Al alone, in other stacks: +40 mV for each 10¹⁴/cm² (Suarez-Segovia et al., IEEE Electron Device Letters), and +0.12 V for 0.56 nm of its oxide (Zheng et al., IEEE Transactions on Electron Devices, 2022). No measured shift was compared for Zr.", "limits": "There is no silicon channel, gate metal or fixed charge, and the layer was put at the interface by hand. The potentials have no explicit long-range electrostatics. PET-MAD's energies favour large dipoles more than r²SCAN's do, so it probably exaggerates differences between layers. The slab's free faces can set its gap. The melt's height is fixed by an assumed volume for each oxide, which the added thickness mostly repeats.", "note": "This is one small glass. Its step scatters from glass to glass by 0.6 to 1.2 V, depending on the layer, so only the mean of many is a prediction. A state's shares are as the DFT code divides it among the atoms, and another division would give other shares.", "zero_of_the_shifts": "The blank only adds HfO₂ to HfO₂, which should shift nothing, yet its vacuum step lies 0.26 ± 0.05 V from that of the stack with no layer, for an unknown cause. So the zero of these shifts is unsure by about that much, and those from the blank were mostly more negative than the measured ones.", "threshold_shift_of_all_cells_V": {"mean": 0.092, "standard_error": 0.076, "cells": 128, "mean_from_the_stack_with_no_layer": 0.357}, "r2SCAN": {"vacuum_step_hafnia_less_silica_eV": 0.071, "slab_gap_eV": 3.449, "highest_filled_state_shares": {"Si": 0.0, "O": 0.94, "Hf": 0.06, "Zr": 0.0, "Al": 0.0}, "lowest_empty_state_shares": {"Si": 0.0, "O": 0.42, "Hf": 0.58, "Zr": 0.0, "Al": 0.0}, "threshold_shift_V": -1.231, "largest_force_left_eV_per_angstrom": 0.11, "dopants": {"Al": {"effective_coordination_number": 4.09, "oxygen_bond_angstrom": 1.79, "share_of_its_oxygens_on_Si": 0.4, "share_of_its_oxygens_on_Hf": 0.4}, "Zr": {"effective_coordination_number": 4.17, "oxygen_bond_angstrom": 2.02, "share_of_its_oxygens_on_Si": 0.47, "share_of_its_oxygens_on_Hf": 0.42}}, "Si_O_Si_bridges": 40, "oxygens_on_one_Si": 16, "O_O_bonds": 0}, "structure_from_the_learned_potentials": {"cell_angstrom": [10.5, 10.5, 29.0], "elements": "Si Si O O Si O Si O Si Si O O O O O O Si O O Si O O Si O O O O O Si O O O O Si O O Si Si O O Si O Si Si O O Si Si O O O O O O Si O O O O O O O Si O O Si O Si Si O O Si O O O O O O Hf O Hf O O O Hf O O O O O O O Hf O O Hf O O O Hf O Hf Hf Hf Hf O Hf O Hf Hf O Hf O O O O O Hf O O Hf Hf O O Hf Hf O O O O O O O O O Hf Hf O O O Hf O Hf Hf O Zr Al O Al O O O Zr Al O Zr O O O O O Zr O O Al O", "tags": "0101000011100001110111100100111111100110000111000101011000111001111011102221111221112111112212221111212212212112212121122121211112111222112111121111111111111111111111", "positions_angstrom": [[4.026, 0.804, 6.006], [9.096, 3.88, 10.487], [7.85, 9.579, 5.16], [5.958, 5.654, 12.525], [6.425, 9.243, 5.918], [7.815, 1.216, 8.374], [9.622, 6.257, 5.835], [5.628, 2.714, 8.653], [1.671, 0.177, 14.507], [2.732, 2.486, 10.65], [7.924, 3.439, 9.464], [0.784, 2.546, 5.315], [5.471, 4.987, 5.366], [0.204, 5.222, 5.135], [9.85, 6.064, 7.454], [4.29, 7.302, 8.334], [6.987, 2.166, 9.36], [2.06, 9.664, 9.105], [6.724, 6.075, 7.427], [5.726, 6.649, 8.592], [10.271, 4.498, 9.578], [5.398, 5.285, 9.632], [7.494, 5.164, 12.795], [9.876, 7.841, 5.488], [8.093, 5.905, 5.326], [1.789, 7.93, 11.358], [2.8, 4.302, 5.254], [1.184, 4.244, 7.328], [5.808, 8.342, 10.788], [5.3, 0.303, 12.886], [1.534, 6.372, 8.904], [3.584, 3.8, 10.097], [6.51, 1.482, 10.767], [4.674, 3.965, 8.912], [6.587, 7.566, 9.59], [3.598, 0.368, 7.539], [8.024, 10.09, 8.283], [1.779, 8.284, 12.915], [3.321, 5.282, 12.483], [4.524, 2.376, 5.85], [1.084, 0.961, 5.618], [5.212, 10.276, 5.534], [9.383, 9.387, 5.73], [8.527, 8.928, 11.242], [8.222, 4.902, 11.397], [1.787, 2.971, 11.821], [1.238, 4.073, 5.716], [2.177, 0.593, 8.328], [4.113, 4.438, 7.507], [5.357, 1.613, 15.135], [6.049, 7.687, 5.519], [1.508, 9.914, 13.053], [2.629, 0.649, 5.138], [8.332, 9.501, 9.737], [4.835, 0.217, 14.448], [6.734, 9.429, 7.52], [9.28, 9.691, 7.335], [1.032, 0.646, 7.206], [9.552, 2.63, 11.384], [3.856, 1.443, 11.116], [0.369, 5.484, 12.116], [10.432, 10.447, 5.037], [4.257, 4.004, 5.95], [4.489, 7.393, 11.058], [6.304, 6.659, 15.12], [9.929, 6.662, 12.604], [9.364, 7.549, 11.364], [0.467, 5.274, 8.348], [5.219, 0.64, 11.328], [7.01, 8.628, 11.84], [8.586, 6.216, 13.506], [6.55, 6.152, 5.833], [5.618, 9.858, 23.151], [8.084, 8.439, 21.809], [3.069, 9.982, 23.265], [8.38, 1.351, 13.916], [6.281, 3.25, 19.254], [0.391, 1.232, 21.306], [0.305, 4.822, 19.141], [0.092, 10.01, 23.308], [9.92, 1.435, 22.955], [6.588, 8.256, 17.575], [0.34, 8.318, 21.187], [1.675, 3.058, 19.512], [9.687, 4.773, 22.822], [3.248, 0.364, 14.691], [6.261, 3.749, 16.165], [6.971, 6.822, 19.722], [1.221, 4.783, 17.311], [9.769, 6.603, 19.315], [3.18, 6.64, 23.192], [8.108, 4.587, 21.638], [4.305, 3.113, 16.375], [0.684, 3.098, 23.101], [8.553, 6.465, 23.282], [6.84, 10.044, 21.582], [4.447, 6.922, 18.818], [5.982, 9.882, 19.587], [5.497, 5.137, 21.113], [2.883, 6.248, 17.659], [5.648, 1.383, 21.346], [0.661, 8.278, 18.971], [4.323, 8.322, 22.703], [2.013, 3.094, 21.576], [8.245, 7.148, 18.14], [2.836, 8.349, 21.289], [1.725, 10.045, 21.658], [7.142, 5.494, 17.654], [4.375, 1.135, 22.955], [2.076, 1.435, 18.439], [1.762, 6.518, 19.492], [9.745, 8.114, 22.86], [0.493, 6.525, 23.164], [7.989, 0.999, 19.679], [2.914, 4.887, 21.348], [9.563, 8.78, 17.848], [5.901, 1.826, 23.963], [5.682, 5.089, 19.045], [4.154, 1.518, 18.154], [8.771, 3.045, 23.664], [7.049, 6.414, 21.765], [7.342, 2.223, 15.342], [8.159, 0.955, 22.234], [0.415, 4.816, 21.196], [4.443, 5.022, 22.857], [4.306, 6.245, 14.385], [9.228, 3.764, 18.902], [3.873, 4.415, 15.0], [0.94, 9.783, 15.604], [3.599, 3.099, 23.026], [2.377, 2.348, 16.545], [5.522, 8.194, 21.116], [4.082, 4.508, 17.874], [5.672, 6.851, 23.139], [2.853, 1.231, 21.434], [1.806, 6.549, 21.594], [5.994, 1.32, 19.051], [1.114, 4.248, 14.343], [6.131, 4.378, 23.643], [1.636, 10.083, 19.368], [8.892, 1.964, 18.274], [3.736, 6.912, 16.082], [7.667, 5.211, 15.741], [6.96, 2.892, 22.724], [0.21, 1.541, 17.596], [10.134, 8.29, 15.85], [6.637, 8.368, 15.783], [0.337, 7.642, 13.634], [4.619, 5.632, 11.376], [9.173, 6.422, 16.408], [5.474, 9.429, 15.097], [8.317, 8.78, 15.388], [0.664, 3.296, 15.916], [5.663, 8.154, 19.262], [2.033, 1.85, 9.333], [2.648, 7.856, 9.571], [7.243, 1.388, 17.194], [9.0, 3.329, 16.082], [9.33, 10.055, 12.029], [5.125, 9.774, 10.436], [1.331, 7.636, 17.229], [9.885, 1.266, 12.761], [3.061, 7.741, 13.681], [0.78, 1.538, 14.324], [1.71, 4.516, 12.712], [7.438, 4.024, 13.936]]}, "structure_after_r2SCAN": {"cell_angstrom": [10.5, 10.5, 29.0], "elements": "Si Si O O Si O Si O Si Si O O O O O O Si O O Si O O Si O O O O O Si O O O O Si O O Si Si O O Si O Si Si O O Si Si O O O O O O Si O O O O O O O Si O O Si O Si Si O O Si O O O O O O Hf O Hf O O O Hf O O O O O O O Hf O O Hf O O O Hf O Hf Hf Hf Hf O Hf O Hf Hf O Hf O O O O O Hf O O Hf Hf O O Hf Hf O O O O O O O O O Hf Hf O O O Hf O Hf Hf O Zr Al O Al O O O Zr Al O Zr O O O O O Zr O O Al O", "tags": "0101000011100001110111100100111111100110000111000101011000111001111011102221111221112111112212221111212212212112212121122121211112111222112111121111111111111111111111", "positions_angstrom": [[4.026, 0.804, 6.006], [9.154, 3.894, 10.484], [7.85, 9.579, 5.16], [6.256, 5.766, 12.652], [6.425, 9.243, 5.918], [7.815, 1.216, 8.374], [9.622, 6.257, 5.835], [5.628, 2.714, 8.653], [2.092, 0.333, 14.52], [2.789, 2.44, 10.67], [7.97, 3.487, 9.456], [0.784, 2.546, 5.315], [5.471, 4.987, 5.366], [0.204, 5.222, 5.135], [9.85, 6.064, 7.454], [4.371, 7.318, 8.394], [7.022, 2.218, 9.341], [2.062, 9.626, 9.047], [6.724, 6.075, 7.427], [5.802, 6.65, 8.648], [10.339, 4.484, 9.582], [5.425, 5.277, 9.675], [7.815, 5.294, 12.841], [9.876, 7.841, 5.488], [8.093, 5.905, 5.326], [2.103, 8.015, 11.396], [2.8, 4.302, 5.254], [1.184, 4.244, 7.328], [6.055, 8.404, 10.821], [5.571, 0.43, 12.914], [1.54, 6.385, 8.883], [3.524, 3.732, 9.999], [6.595, 1.626, 10.792], [4.673, 3.97, 8.921], [6.73, 7.563, 9.587], [3.598, 0.368, 7.539], [8.024, 10.09, 8.283], [2.139, 8.386, 12.951], [3.594, 5.213, 12.431], [4.524, 2.376, 5.85], [1.084, 0.961, 5.618], [5.212, 10.276, 5.534], [9.383, 9.387, 5.73], [8.776, 9.056, 11.25], [8.386, 5.002, 11.379], [1.864, 2.958, 11.864], [1.238, 4.073, 5.716], [2.177, 0.593, 8.328], [4.113, 4.438, 7.507], [5.773, 1.815, 15.153], [6.049, 7.687, 5.519], [1.916, 10.024, 13.078], [2.629, 0.649, 5.138], [8.42, 9.551, 9.738], [5.253, 0.394, 14.513], [6.734, 9.429, 7.52], [9.28, 9.691, 7.335], [1.032, 0.646, 7.206], [9.631, 2.673, 11.39], [3.947, 1.426, 11.14], [0.669, 5.603, 12.088], [10.432, 10.447, 5.037], [4.257, 4.004, 5.95], [4.769, 7.472, 11.17], [6.806, 6.847, 15.167], [10.272, 6.812, 12.582], [9.685, 7.714, 11.358], [0.467, 5.274, 8.348], [5.37, 0.714, 11.363], [7.282, 8.661, 11.855], [8.936, 6.357, 13.47], [6.55, 6.152, 5.833], [6.297, 10.114, 23.203], [8.763, 8.695, 21.86], [3.747, 10.238, 23.316], [8.898, 1.494, 14.027], [6.944, 3.481, 19.182], [1.078, 1.498, 21.36], [0.954, 5.059, 19.205], [0.77, 10.266, 23.359], [10.599, 1.692, 23.006], [7.191, 8.445, 17.619], [1.011, 8.556, 21.234], [2.303, 3.324, 19.566], [10.366, 5.029, 22.873], [3.666, 0.464, 14.763], [6.73, 3.938, 16.198], [7.597, 7.036, 19.765], [1.799, 5.005, 17.335], [10.395, 6.848, 19.357], [3.858, 6.896, 23.244], [8.787, 4.843, 21.689], [4.794, 3.344, 16.494], [1.362, 3.354, 23.153], [9.232, 6.721, 23.334], [7.518, 10.3, 21.633], [5.066, 7.158, 18.882], [6.646, 10.111, 19.611], [6.191, 5.335, 21.171], [3.492, 6.507, 17.713], [6.326, 1.639, 21.397], [1.234, 8.508, 18.999], [5.002, 8.578, 22.754], [2.692, 3.35, 21.627], [8.843, 7.301, 18.178], [3.514, 8.605, 21.34], [2.403, 10.301, 21.71], [7.665, 5.704, 17.67], [5.054, 1.392, 23.007], [2.594, 1.678, 18.5], [2.399, 6.774, 19.528], [10.424, 8.37, 22.911], [1.172, 6.781, 23.215], [8.575, 1.325, 19.715], [3.592, 5.143, 21.4], [10.113, 8.951, 17.865], [6.579, 2.082, 24.015], [6.27, 5.313, 19.111], [4.689, 1.821, 18.23], [9.449, 3.301, 23.715], [7.728, 6.67, 21.817], [7.777, 2.375, 15.398], [8.837, 1.211, 22.285], [1.093, 5.081, 21.253], [5.121, 5.279, 22.908], [4.763, 6.478, 14.523], [9.821, 4.12, 18.962], [4.25, 4.719, 15.187], [1.377, 9.958, 15.636], [4.278, 3.356, 23.078], [2.875, 2.53, 16.581], [6.198, 8.44, 21.167], [4.638, 4.746, 17.98], [6.35, 7.108, 23.191], [3.532, 1.487, 21.486], [2.485, 6.805, 21.646], [6.546, 1.546, 19.12], [1.451, 4.395, 14.356], [6.81, 4.634, 23.695], [2.234, 10.321, 19.395], [9.351, 2.355, 18.29], [4.372, 7.297, 16.186], [8.166, 5.391, 15.771], [7.639, 3.148, 22.775], [0.701, 1.875, 17.715], [10.621, 8.445, 15.885], [7.143, 8.556, 15.834], [0.692, 7.765, 13.63], [4.914, 5.754, 11.5], [9.714, 6.564, 16.413], [5.992, 9.653, 15.158], [8.82, 8.923, 15.388], [1.153, 3.511, 16.01], [6.3, 8.384, 19.311], [1.999, 1.749, 9.428], [2.696, 7.846, 9.534], [7.709, 1.57, 17.237], [9.448, 3.496, 16.179], [9.584, 10.228, 11.972], [5.385, 9.846, 10.472], [1.91, 7.846, 17.27], [10.293, 1.398, 12.75], [3.396, 7.795, 13.727], [1.22, 1.688, 14.329], [1.965, 4.581, 12.698], [7.867, 4.161, 13.983]]}, "run_times": ["melt and quench of 2 cells with the learned potential PET-MAD, 64 runs (166 atoms): 2,160 to 4,729 s each on 4 vCPUs (Intel Xeon).", "r²SCAN relaxation, 128 runs (166 atoms): 83 to 837 s each on 16 vCPUs (AMD EPYC, Intel Xeon).", "HSE06 single point, 4 runs (166 atoms): 379 to 714 s each on 16 vCPUs (AMD EPYC, Intel Xeon)."]}